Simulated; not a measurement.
{"formula": "Sn2P2Se6", "space_group": "P2_1/c", "property": "an insulator's quasiparticle gap, as photoemission measures it", "method": {"name": "G₀W₀, starting from the crystal as relaxed in r²SCAN+rVV10", "program": "dft", "settings": {"start": "PBE"}, "as_run": ["G₀W₀ from PBE, by the DFT code, on the structure that r²SCAN+rVV10 relaxed in the DFT code, with the screening's full dependence on frequency and without spin–orbit coupling or phonons."], "by_quantity": ["band gap, least direct gap: G₀W₀ from PBE"], "in_general": "One step of many-body perturbation theory corrects a starting functional's band edges for screened exchange and correlation. Excitons, phonons and spin–orbit coupling, which usually lower absorption edges, are left out. Started from r²SCAN it averaged 0.1 eV above 24 simple solids' measured gaps, and started from HSE06 0.3, scattering by 0.2. From r²SCAN, shallow filled d levels left gaps too narrow, by 1.4 eV in CuCl and 0.5 in ZnO, probably partly because our basis is incomplete. The DFT code calculates the quasiparticle levels. Our own scripts extrapolate them in plane waves and k-points, interpolate the corrections onto the crystal's denser bands, and for heavy atoms may estimate spin–orbit coupling from its effect in r²SCAN.", "caveats": ["One step of GW depends on its start. From PBE it usually leaves gaps too narrow, most with shallow filled d levels, or where it more than doubles PBE's gap."]}, "notes": ["G₀W₀ from PBE, by the DFT code, on the structure that r²SCAN+rVV10 relaxed in the DFT code, with the screening's full dependence on frequency and without spin–orbit coupling or phonons."], "caution": "Some of these results are doubtful; see the notes after them.", "values": {"band_gap_by_G₀W₀_from_PBE_in_eV": 1.85, "least_direct_gap_by_G₀W₀_from_PBE_in_eV": 1.99, "excess_of_the_least_direct_gap_over_the_band_gap_by_G₀W₀_from_PBE_in_eV": 0.14}, "structure": {"cell": {"a": 6.852, "b": 7.673, "c": 11.909, "beta": 124.36}, "sites": [["Sn", "4e", 0.2482, 0.128, 0.2891], ["P", "4e", 0.1224, 0.6062, 0.0673], ["Se", "4e", 0.1048, 0.1881, 0.9412], ["Se", "4e", 0.2912, 0.6985, 0.9646], ["Se", "4e", 0.3783, 0.0065, 0.7669]], "relaxed_in": "r²SCAN+rVV10", "starting_structure": "a measured one from the Crystallography Open Database"}, "notes_on_the_results": {"notes": ["Band gap by G₀W₀: 1.85 eV, indirect, from a point near k = (0, 0.3, 0) to a point near k = (0.42, 0.03, −0.76). The least direct gap is 1.99 eV, at a point near k = (0.43, 0.02, −0.7). Here k is in the reciprocal axes of the conventional cell.", "In PBE, G₀W₀'s two edge states lie 1.18 eV apart. With bare exact exchange in place of PBE's exchange and correlation they would lie 6.1 eV apart, so screening takes back 4.2 eV. The quasiparticles' weights Z are 0.75 at the top and 0.77 at the bottom.", "Convergence: 16 k-points, with the screening and the empty bands cut off at 100 eV, give an unconverged 1.68 eV. Extrapolating the mesh, from 4 and 16 points, changes that by 0.00 eV. Extrapolating the basis, by runs with harder PAW files and cutoffs of up to 260 eV on a coarser mesh, and by a remainder that is fitted to higher cutoffs in small cells, changes it by +0.17 eV. An edge lies between the mesh's points, where the correction is interpolated. The numerical error is about ±0.06 eV, mostly from the basis.", "Spin–orbit coupling narrows r²SCAN's gap by 0.03 eV."], "on_the_method": {"caveats": ["An edge lies between the mesh's points, where the correction is interpolated. The numerical error is about ±0.06 eV, mostly from the basis."], "uncertainty_of_the_calculation": {"band gap": "0.06 eV"}}}, "run_times": {"this_calculation": ["G₀W₀@PBE quasiparticle energies with their ground state, 3 runs (20 atoms): from 3.0 min (2 k-points, 1,308 bands, 100 eV screening cutoff) to 15 min (4 k-points, 1,308 bands, 100 eV screening cutoff) on 4 vCPUs (AMD EPYC), summing to 25 min.", "G₀W₀@PBE quasiparticle energies with their ground state, 2 runs (20 atoms): 13 min (16 k-points, 1,308 bands, 100 eV screening cutoff) and 20 min (2 k-points, 5,070 bands, 260 eV screening cutoff) on 60 vCPUs (AMD EPYC).", "G₀W₀@PBE quasiparticle energies with their ground state (20 atoms, 2 k-points, 2,637 bands, 165 eV screening cutoff): 8.4 min on 16 vCPUs (Intel Xeon).", "r²SCAN+rVV10 single point with band energies (20 atoms, 24 k-points, bands at 2 k-points): 14 s on 4 vCPUs (AMD EPYC).", "r²SCAN single point (20 atoms, 24 k-points): 20 s on 4 vCPUs (AMD EPYC).", "r²SCAN single point (20 atoms, 72 k-points): 13 s on 16 vCPUs (AMD EPYC).", "r²SCAN single point with band energies, 3 runs (20 atoms, 24 k-points): from 14 s (bands at 44 k-points) to 22 s (bands at 71 k-points) on 16 vCPUs (AMD EPYC), summing to 52 s.", "r²SCAN single point with band energies (20 atoms, 24 k-points, bands at 4 k-points): 14 s on 4 vCPUs (AMD EPYC).", "r²SCAN+SOC single point with band energies (20 atoms, 24 k-points, with a search for the band edges over many further k-points): 31 s on 16 vCPUs (AMD EPYC).", "Together these used 38 vCPU-hours."]}}